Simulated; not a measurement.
{"formula": "La4BBr5", "space_group": "C2/m", "property": "optical response and colour of a metal", "method": {"name": "r²SCAN+rVV10", "program": "dft", "known_error": "In our tests on 21 metals, its reflectance near 633 nm missed the measured one by 4 percentage points in the median, but by 19 to 28 in copper, TiN and AuAl₂, and in an earlier test by 38 in VN."}, "notes": ["The spectrum is that of independent particles, without local fields or spin–orbit coupling. The free electrons' damping isn't calculated, but taken as 0.1 eV. The transitions between bands are smeared by 0.1 eV, and their lifetimes, which would smooth peaks and dips, are left out.", "A reflectance is a flat surface's at normal incidence, and the colour is that of its mirror reflection in daylight. They and ε are means over polarisations. The film is free-standing and has that mean ε, and the sunlight is AM1.5G. The sphere is far smaller than the wavelength, and a value for a range is a mean over photon energy.", "r²SCAN+rVV10 misplaces the f levels of La, so the transitions from or to them are unreliable.", "The lowest plasmon is taken as the first energy at which ε₁ rises through zero with an ε₂ under 2, or under 5 if that zero is sharp. The strongest peak of energy loss can lie far higher. Over 8 eV ε₁ often grazes zero, so the plasmon can be many eV wide, and another zero could have counted. Its energy hasn't been tested against measurement."], "values": {"unscreened_plasma_energy_of_free_electrons_eV": 1.92, "least_unscreened_plasma_energy_over_polarisations_eV": 0.87, "polarisation_of_plasmon_and_onset": "in the direction in which the crystal conducts best", "lowest_plasmon_eV": 10.21, "interband_onset_eV": null, "reflectance_percent": {"450 nm": 15, "550 nm": 18, "633 nm": 17, "650 nm": 17}, "permittivity_at_633_nm": {"ε1": 3.5, "ε2": 3.1}, "interband_ε2": {"0.5 eV": 8.4, "0.75 eV": 1.2, "1 eV": 4.4, "1.25 eV": 5.6, "1.5 eV": 5.3, "2 eV": 3.1, "3 eV": 2.7, "5 eV": 4.4}, "colour_CIELAB": {"L*": 49, "a*": -3, "b*": 3, "C*": 4}, "sunlight_absorbed_by_an_opaque_piece_percent": 75, "daylight_through_a_10_nm_film_percent": 70, "width_of_hyperbolic_range_eV": 0.29, "absorption_of_a_small_sphere_in_water_um2_per_um3": {"400 to 700 nm": 13, "700 to 1350 nm": 11}, "mean_interband_ε2_from_800_to_2500_nm": 4.3}, "structure": {"cell": {"a": 18.627, "b": 4.163, "c": 8.479, "beta": 105.07}, "sites": [["La", "4i", 0.1497, 0, 0.0846], ["La", "4i", 0.5015, 0, 0.2192], ["B", "2a", 0, 0, 0], ["Br", "2c", 0, 0, 0.5], ["Br", "4i", 0.33, 0, 0.1715], ["Br", "4i", 0.3287, 0, 0.6468]], "relaxed_in": "r²SCAN+rVV10", "starting_structure": "a calculated one from the Open Quantum Materials Database"}, "ground_state": {"method": "r²SCAN+rVV10", "program": "dft", "energy_above_hull_meV_per_atom": 25, "magnetic_order": "none"}, "notes_on_the_results": {"notes": ["The free electrons' plasma energy is 1.92 eV (3.0 along b, 1.2 at 29° from c and 0.9 at 44° from a). The plasmon is given for light polarised in the direction in which the crystal conducts best. That polarisation's ε₁ first rises through zero at 1.28 eV, but with an ε₂ of 2.6 that is too damped to count as a plasmon. With such a loss a zero counts only if its width is under a fifth of its energy, and this one's width is 0.55 eV. The lowest zero that is sharp, or has little loss, is the plasmon at 10.21 eV.", "Up to 8 eV, the mean ε₂ of the transitions between bands has local peaks of 5.9 at 1.2 eV, 3.6 at 3.5 eV, 4.4 at 5.0 eV and 6.3 at 7.2 eV. For light polarised in the direction in which the crystal conducts best, the ε₂ of the transitions between bands is already over 1 at 0.3 eV, the lowest energy that is looked at, so no onset is given. A clear window, in which it stays under 1 just above the plasmon, is looked for only where the plasmon lies under 5 eV.", "At 633 nm, depending on the polarisation, the reflectance runs from 14 to 20%, a contrast of 6 points.", "Between 0.5 and 5 eV, a small sphere of it in water absorbs with its most prominent peak at 3.64 eV, where its cross-section for each volume is 23 μm² per μm³ and ε is 2.4 + 4.1i for the polarisation that absorbs most. By 5 eV that cross-section has risen further, to 34. The sphere's plasmon needs ε₁ near −3.5 and a small ε₂.", "From 0.58 eV to 0.87 eV the crystal is hyperbolic: ε₁ is negative for one polarisation and positive for another, and in both larger in size than ε₂. The loss matters least at 0.67 eV, where ε is −13 + 3.6i along b and 4.4 + 1.3i at 29° from c. Its lower end is set by the positive ε₁, and just beyond it ε is 2.4 + 2.7i nearly perpendicular to the ab plane. Its upper end is set by the negative ε₁, and just beyond it ε is −3.5 + 3.8i along b."]}, "run_times": {"this_property": ["r²SCAN+rVV10 single point with independent-particle optics (10 atoms, 192 k-points, 96-point k-mesh for the optics, 176 bands, k·p interpolation between the k-points): 74 s on 16 vCPUs (Intel Xeon)."]}}